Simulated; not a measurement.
{"formula": "CsKSnF6", "space_group": "P312", "property": "orbital make-up of the electronic states", "method": {"name": "r²SCAN, with Löwdin's projections of the states", "program": "our DFT code", "known_error": "In our tests on 61 crystals, our DFT code and VASP agreed within 0.05 eV on a centre and 1 point on a share nine times in ten, but another choice of orbitals often changes a share by 10 to 60% of itself, and typically moves a centre by 0.1 eV, or by 0.3 for an early metal's d and 0.7 for a metal's p."}, "notes": ["Our DFT code projects the states on free atoms' orbitals, made orthogonal by Löwdin's method, and our own script averages over energy, so counts and shares are approximate.", "A shell's centre is the mean energy of the middle 80% of its filled states, over all its element's atoms, and its marks are the means around their 10% and 90% points. Its count includes its share of the bonds, so a formally empty shell has one too.", "What a shell has below the lowest energy that is counted, as in the 2s bands of N, O and F, is left out, so its count can be short.", "Energies are from the valence-band top, and states are counted down to −12 eV, or −17 for Cs 5p, K 3p and Sn 5s. A shell may have gaps between its marks, so its centre is a mean and needn't be a level. Weight in a distant band can pull a mark far out, and the centre too.", "The shares of the highest filled and the lowest empty state are means over any states that are degenerate with them. Those within 0.3 eV can differ, since a flatter band nearby can outweigh that state.", "The empty d shell of Cs isn't projected on, so the other atoms' shares take in part of that weight.", "These states are calculated without spin–orbit coupling, which would split Cs 5p and Sn 5p.", "The remaining notes are on the crystal's structure and ground state.", "The gap of a halide in r²SCAN is typically 25 to 35% too narrow, by our tests."], "caution": "Some of these results are doubtful; see the notes after them.", "structure": {"cell": {"a": 6.386, "c": 5.819}, "sites": [["Cs", "1a", 0, 0, 0], ["K", "1d", "1/3", "2/3", 0.5], ["Sn", "1f", "2/3", "1/3", 0.5], ["F", "6l", 0.4143, 0.0741, 0.6918]], "relaxed_in": "r²SCAN", "starting_structure": "a calculated one from the Alexandria database"}, "values": {"filled_shells": {"Cs 5p": {"electrons_per_atom": 6.0, "centre_eV": -3.81, "lower_mark_eV": -3.9, "upper_mark_eV": -2.7}, "K 3p": {"electrons_per_atom": 6.0, "centre_eV": -8.97, "lower_mark_eV": -9.0, "upper_mark_eV": -8.9}, "Sn 5s": {"electrons_per_atom": 0.5, "centre_eV": -4.77, "lower_mark_eV": -4.9, "upper_mark_eV": -4.1}, "Sn 5p": {"electrons_per_atom": 0.7, "centre_eV": -2.34, "lower_mark_eV": -2.6, "upper_mark_eV": -1.7}, "F 2p": {"electrons_per_atom": 5.7, "centre_eV": -0.85, "lower_mark_eV": -2.8, "upper_mark_eV": -0.1}}, "shares_within_0.3_eV_of_the_valence_band_top_percent": {"F 2p": 99, "the rest": 1}, "shares_within_0.3_eV_of_the_conduction_band_bottom_percent": {"Sn 5s": 24, "F 2p": 15, "the rest": 62}, "shares_of_the_highest_filled_state_percent": {"F 2p": 97, "the rest": 3}, "shares_of_the_lowest_empty_state_percent": {"Sn 5s": 20, "F 2p": 12, "the rest": 67}}, "ground_state": {"method": "r²SCAN", "program": "our DFT code", "energy_above_hull_meV_per_atom": 37, "magnetic_order": "none"}, "notes_on_the_results": {"notes": ["The highest energy at which Cs 5p holds most of the states is −3.53 eV, and the next band begins 1.00 eV above that. The highest energy at which K 3p holds most of the states is −8.93 eV, and the next band begins 4.05 eV above that.", "The rest of the states lies in shells that aren't named, such as most elements' outer s, or in no orbital, as between the atoms. At the conduction-band bottom it is so large that the named shells are a poor description. Most metals' empty p shells aren't projected on, so their neighbours' counts and shares take in part of that weight."]}, "run_times": {"this_property": ["Our DFT code, r²SCAN single point with density of states (9 atoms, 5×5×5 k-mesh, 10×10×10 k-mesh for the density of states): 16 s on 16 vCPUs (Intel Xeon)."]}}